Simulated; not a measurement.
{"formula": "Cu2Zn(PO4)(OH)3·2H2O", "space_group": "P2_1/c", "property": "orbital make-up of the electronic states", "method": {"name": "r²SCAN+U (U = 3 eV on Cu), with Löwdin's projections of the states", "program": "our DFT code", "known_error": "In our tests on eleven compounds of Cr to Ni, VASP's U, which acts on other orbitals than our DFT code's, gave the d states 1 to 9 points more of the valence edge, in one made the lowest empty state another band's, and moved the d states' centre up by up to 0.4 eV and the anion's p down by up to 0.6 in the five where those were compared, while another choice of orbitals often changes a share by 10 to 60% of itself."}, "notes": ["Our DFT code projects the states on free atoms' orbitals, made orthogonal by Löwdin's method, and our own script averages over energy, so counts and shares are approximate.", "A shell's centre is the mean energy of the middle 80% of its filled states, over all its element's atoms, and its marks are the means around their 10% and 90% points. Its count includes its share of the bonds, so a formally empty shell has one too.", "What a shell has below the lowest energy that is counted, as in the 2s bands of N, O and F, is left out, so its count can be short.", "In our tests against measurement (in arXiv:1505.05245 and arXiv:2007.11150), r²SCAN put the d states of Zn and Cd 1.6 to 3.2 eV too high.", "Energies are from the valence-band top, and states are counted down to −12 eV, or −17 for Zn 3d. A shell may have gaps between its marks, so its centre is a mean and needn't be a level. Weight in a distant band can pull a mark far out, and the centre too.", "The U lowers the filled states of the shell that it acts on and raises the empty ones, so these figures depend on its size.", "The shares of the highest filled and the lowest empty state are means over any states that are degenerate with them. Those within 0.3 eV can differ, since a flatter band nearby can outweigh that state.", "The rest of the states lies in shells that aren't named, such as most elements' outer s, or in no orbital, as between the atoms. Most metals' empty p shells aren't projected on, so their neighbours' counts and shares take in part of that weight.", "The remaining notes are on the crystal's structure and ground state.", "In our tests on ten oxides and oxychlorides of divalent Cu, the gap in r²SCAN with a U missed measured ones by 0.4 eV on average, and was from 1.0 too narrow to 0.4 too wide.", "r²SCAN+U can choose the wrong magnetic order, or give one to a crystal that really has none."], "caution": "The crystal's structure or ground state is in some doubt; see the notes after the results.", "structure": {"cell": {"a": 7.483, "b": 10.168, "c": 9.758, "beta": 102.62}, "sites": [["Cu", "4e", 0.0066, 0.0694, 0.3656], ["Cu", "4e", 0.0416, 0.2492, 0.6388], ["Zn", "4e", 0.4314, 0.0744, 0.2878], ["H", "4e", 0.1346, 0.0165, 0.153], ["H", "4e", 0.1585, 0.6811, 0.6199], ["H", "4e", 0.1859, 0.1418, 0.8944], ["H", "4e", 0.2308, 0.6118, 0.9839], ["H", "4e", 0.2458, 0.688, 0.2874], ["H", "4e", 0.2722, 0.6181, 0.5189], ["H", "4e", 0.3016, 0.0953, 0.788], ["P", "4e", 0.4368, 0.2038, 0.5829], ["O", "4e", 0.0991, 0.5934, 0.9651], ["O", "4e", 0.1236, 0.7157, 0.237], ["O", "4e", 0.153, 0.6162, 0.542], ["O", "4e", 0.1643, 0.0838, 0.2275], ["O", "4e", 0.1774, 0.095, 0.8061], ["O", "4e", 0.2278, 0.2184, 0.526], ["O", "4e", 0.4701, 0.6588, 0.0348], ["O", "4e", 0.4756, 0.1032, 0.7044], ["O", "4e", 0.4794, 0.6622, 0.3627]], "relaxed_in": "r²SCAN+U (U = 3 eV on Cu)", "starting_structure": "a calculated one from the Materials Project"}, "values": {"filled_shells": {"Cu 3d": {"electrons_per_atom": 9.2, "centre_eV": -3.0, "lower_mark_eV": -5.4, "upper_mark_eV": -1.1}, "Zn 3d": {"electrons_per_atom": 9.9, "centre_eV": -4.23, "lower_mark_eV": -5.8, "upper_mark_eV": -2.1}, "H 1s": {"electrons_per_atom": 0.3, "centre_eV": -6.69, "lower_mark_eV": -7.8, "upper_mark_eV": -3.7}, "P 3p": {"electrons_per_atom": 1.1, "centre_eV": -5.29, "lower_mark_eV": -6.7, "upper_mark_eV": -2.6}, "O 2p": {"electrons_per_atom": 5.1, "centre_eV": -3.43, "lower_mark_eV": -7.0, "upper_mark_eV": -0.7}}, "shares_within_0.3_eV_of_the_valence_band_top_percent": {"O 2p": 66, "Cu 3d": 30, "Zn 3d": 1, "the rest": 3}, "shares_within_0.3_eV_of_the_conduction_band_bottom_percent": {"Cu 3d": 71, "O 2p": 23, "the rest": 5}, "shares_of_the_highest_filled_state_percent": {"O 2p": 72, "Cu 3d": 24, "Zn 3d": 1, "the rest": 2}, "shares_of_the_lowest_empty_state_percent": {"Cu 3d": 74, "O 2p": 18, "the rest": 7}}, "ground_state": {"method": "r²SCAN+U", "program": "our DFT code", "energy_above_hull_meV_per_atom": 0, "magnetic_order": "antiferromagnetic"}, "notes_on_the_results": {"notes": ["The remaining notes are on the crystal's structure and ground state.", "The electrons with a U may settle in several states, and this is the lowest that a search found in this cell."]}, "run_times": {"this_property": ["Our DFT code, r²SCAN+U single point with density of states (80 atoms, 36 k-points, 288-point k-mesh for the density of states, spin-polarised): 26 min on 16 vCPUs (AMD EPYC)."]}}